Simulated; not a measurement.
{"title": "The residual resistivity of ZrSi2 (C49) with Zr on sites of Si, 11.8 for each 100 of all its sites, which is 18% of its Si sites", "composition, at.%": {"Zr": 45.1, "Si": 54.9}, "the perfect crystal": "ZrSi2 (C49), Cmcm (63)", "series": ["The residual resistivity of ZrSi2 (C49) with Zr on sites of Si", "The residual resistivity of ZrSi2 (C49) with defects, about 12 for each 100 of all the crystal's sites", "The residual resistivity of silicides with the other element on sites of Si, about 12 for each 100 of all the crystal's sites"], "method": "The Kubo–Greenwood formula, summed by our own script on the levels and velocities of plane-wave PAW DFT in VASP 6.6.1, in r²SCAN, PBEsol and LDA, all on structures that PBEsol relaxed at 400 eV on 2×2×2 k-points. Each method has one self-consistent run on each cell, on 8 other inequivalent k-points, at 400 eV, with a Gaussian smearing of 0.1 eV and the PBE PAW datasets Si and Zr_sv. The runs have no spin, and no moments were tried. A periodic cell conducts perfectly by itself, so each one's conductivity, as a mean over directions, was summed with an added scattering rate η of 0.1 to 0.5 eV (a Lorentzian's half width), and fitted to 1/(ρ + aη) + cη. The result is the cells' mean ρ, and the extrapolation is our own. The atoms are at rest, so it leaves out phonons, as well as grain boundaries, surfaces, spin–orbit coupling and localisation beyond the cell.", "structures found by": "Three supercells of different shapes each had 68 Zr and 136 Si sites. In each, 24 random Si atoms were replaced by Zr. Each cell was shaken and relaxed on the learned potential PET-MAD, and PBEsol then relaxed its atoms and its cell. The disorder is frozen in, and wasn't annealed. We didn't calculate whether the crystal would hold so much, or would hold it in this form, so a real film may instead have other defects, clusters or a second phase.", "our tests": "We compared about 680 of our results with about 3 defects for each 100 sites, in PBEsol, with the dilute limit by another method and program, which they needn't match exactly. In hosts with ample carriers, about 530 defects with no spin gave a median of 0.99 times that limit, with four fifths between 0.78 and 1.22 times, and all between 0.3 and 2.5. Another 70 weak scatterers, whose limit is under 5 µΩ·cm, gave 0.8 to 2.3 times, and 34 that were run with spin 0.2 to 1.9. In semimetals and other hosts with few carriers, 46 gave 0.1 to 3.3 times. That leaves out the cases that we call unresolved and ten whose guests lay in another place, and no larger amount was compared. The functionals share these errors, so their spread is no bound on them.", "lab check": "This method narrowly passed its lab check on crystals. r²SCAN (or PBEsol, for three with moments) was off by a factor of 1.32 on average, where our limit for passing is 1.35, against the measured residual resistivities of 21 crystals with 2 to 26% of vacancies or solutes. It gave 0.6 to 1.3 times the measured value, but 3.5 times for one nitride whose perfect crystal is unstable. It put in the right order all ten pairs that differ only in amount, and whose measured values differ by over 20%. None had interstitials or exchanged atoms, and none was of NiAl, TiN, Ru, Mo, Rh or Ir.", "doubts": ["Some of these results are doubtful; see the notes after them."], "results": {"r²SCAN": {"the residual resistivity, in µΩ·cm": 204, "the same from each cell alone, µΩ·cm": [202, 201, 211], "the same from η of 0.2 to 0.6 eV, µΩ·cm": 202, "the same for the perfect crystal, which should give zero, µΩ·cm": 5.4, "states at the Fermi level, per eV and atom": 0.41, "the perfect crystal's states there": 0.2}, "PBEsol": {"the residual resistivity, in µΩ·cm": 197, "the same from each cell alone, µΩ·cm": [196, 193, 202], "the same from η of 0.2 to 0.6 eV, µΩ·cm": 195, "the same for the perfect crystal, which should give zero, µΩ·cm": 6.1, "states at the Fermi level, per eV and atom": 0.46, "the perfect crystal's states there": 0.23}, "LDA": {"the residual resistivity, in µΩ·cm": 197, "the same from each cell alone, µΩ·cm": [196, 193, 201], "the same from η of 0.2 to 0.6 eV, µΩ·cm": 194, "the same for the perfect crystal, which should give zero, µΩ·cm": 6.2, "states at the Fermi level, per eV and atom": 0.46, "the perfect crystal's states there": 0.23}}, "the methods' range, as % of their mean": 4, "the resistivity over the number of defects for each 100 of all the sites, µΩ·cm": {"r²SCAN": 17, "PBEsol": 17, "LDA": 17}, "each element's rough share of the states at the Fermi level within the atoms' spheres, in r²SCAN, %": {"Zr": 84, "Si": 16}, "the relaxed cells, in PBEsol": {"density, g/cm³": 5.37, "the perfect crystal's density, g/cm³": 5.0, "swelling over the perfect crystal with as many sites, % by volume (unsure by 0.5 points or more)": 7.2, "the largest principal strain of any cell against the perfect crystal, at equal volumes, % (unsure by up to 2 points)": 5.6, "rms move of the atoms from their sites, Å": 0.51, "shortest and typical distance from an atom of the first element to the nearest of the second, Å": {"Zr–Zr": [2.73, 2.94], "Zr–Si": [2.53, 2.68], "Si–Si": [2.3, 2.47]}}, "the first cell": {"vectors, Å": [[0.011, -14.178, 0.069], [3.851, 0.062, -15.216], [15.515, -0.025, 3.831]], "atoms, Å": [["Si", 5.78, -13.67, -12.38], ["Si", 5.81, -10.63, -14.25], ["Si", 5.75, -3.41, -12.01], ["Si", 3.93, -6.3, -4.62], ["Si", 3.91, -7.9, -6.47], ["Si", 3.9, -4.08, -6.1], ["Si", 3.88, -10.62, -4.62], ["Si", 3.73, -6.39, -0.89], ["Si", 3.88, -8.05, -2.74], ["Si", 3.81, -10.75, -0.88], ["Si", 7.7, -6.24, -12.28], ["Si", 3.86, -7.93, 0.95], ["Si", 7.84, -3.41, -14.01], ["Si", 7.54, -10.46, -12.41], ["Si", 5.83, -13.22, -8.44], ["Si", 5.85, -0.82, -10.38], ["Si", 5.9, -10.46, -10.38], ["Si", 5.88, -13.39, -4.78], ["Si", 5.84, -0.77, -6.79], ["Si", 5.87, -10.62, -6.55], ["Si", 5.9, -2.99, -5.52], ["Si", 5.87, -0.59, -2.94], ["Si", 5.85, -10.72, -2.9], ["Si", 5.95, -3.63, -1.08], ["Si", 9.68, -13.45, -12.06], ["Si", 5.8, -0.5, 1.01], ["Si", 5.85, -10.66, 1.25], ["Si", 9.43, -3.61, -12.17], ["Si", 7.63, -6.23, -8.43], ["Si", 7.69, -7.86, -10.42], ["Si", 7.59, -3.51, -10.23], ["Si", 7.8, -10.6, -8.62], ["Si", 7.78, -6.55, -4.52], ["Si", 7.79, -7.9, -6.58], ["Si", 7.87, -3.5, -6.68], ["Si", 7.81, -10.62, -4.74], ["Si", 7.88, -6.21, -0.95], ["Si", 7.88, -8.17, -2.67], ["Si", 7.99, -10.74, -0.86], ["Si", 7.77, -7.56, 1.1], ["Si", 7.72, -3.62, 0.7], ["Si", 11.82, -10.36, -12.28], ["Si", 9.62, -13.22, -8.67], ["Si", 9.79, -0.87, -10.34], ["Si", 9.65, -3.52, -8.42], ["Si", 10.01, -13.06, -4.69], ["Si", 9.73, -0.53, -6.62], ["Si", 9.64, -10.6, -6.83], ["Si", 9.85, -3.44, -4.62], ["Si", 9.38, -13.27, -0.75], ["Si", 9.59, -0.77, -2.72], ["Si", 13.46, -13.92, -12.12], ["Si", 9.57, -0.95, 0.91], ["Si", 9.66, -10.6, 1.16], ["Si", 13.71, -3.58, -12.53], ["Si", 11.48, -6.21, -8.53], ["Si", 11.51, -7.53, -10.6], ["Si", 11.39, -3.58, -10.16], ["Si", 11.55, -10.52, -8.78], ["Si", 11.52, -6.46, -4.77], ["Si", 11.52, -7.89, -6.75], ["Si", 11.49, -3.52, -6.57], ["Si", 11.53, -10.62, -5.13], ["Si", 11.78, -6.37, -0.95], ["Si", 11.67, -8.12, -2.74], ["Si", 11.71, -3.59, -2.94], ["Si", 11.65, -10.75, -0.56], ["Si", 15.45, -6.15, -12.25], ["Si", 11.66, -7.79, 1.11], ["Si", 11.38, -3.5, 0.72], ["Si", 15.44, -10.56, -12.27], ["Si", 13.58, -13.86, -8.73], ["Si", 13.59, -10.56, -10.44], ["Si", 13.58, -3.5, -8.13], ["Si", 13.45, -0.56, -6.57], ["Si", 13.39, -10.51, -6.91], ["Si", 13.32, -3.39, -4.83], ["Si", 13.53, -0.53, -2.74], ["Si", 13.47, -3.55, -1.31], ["Si", 13.6, -13.74, 2.56], ["Si", 13.59, -10.76, 1.19], ["Si", 13.68, -3.53, 3.12], ["Si", 15.48, -7.55, -10.25], ["Si", 15.65, -3.55, -10.45], ["Si", 15.45, -10.56, -8.76], ["Si", 15.48, -6.58, -5.0], ["Si", 15.26, -10.62, -4.83], ["Si", 15.3, -7.76, -2.63], ["Si", 15.26, -3.64, -3.14], ["Si", 15.48, -10.69, -0.65], ["Si", 15.65, -6.07, 2.9], ["Si", 15.5, -7.63, 1.06], ["Si", 15.84, -3.6, 1.14], ["Si", 15.58, -10.7, 2.93], ["Si", 17.42, -0.51, -10.38], ["Si", 17.44, -10.74, -10.67], ["Si", 17.56, -3.6, -8.37], ["Si", 17.25, -0.26, -6.62], ["Si", 1.95, -13.56, -4.63], ["Si", 1.9, -0.41, -6.9], ["Si", 1.94, -10.69, -6.24], ["Si", 2.0, -3.68, -4.68], ["Si", 2.17, -13.76, -0.78], ["Si", 2.12, -1.13, -2.84], ["Si", 1.99, -10.66, -2.78], ["Si", 3.9, -6.46, -12.3], ["Si", 3.98, -7.69, -14.4], ["Si", 3.84, -3.43, -14.2], ["Si", 4.01, -10.61, -12.41], ["Si", 4.03, -6.42, -8.37], ["Si", 3.59, -3.42, -10.28], ["Si", 3.95, -10.58, -8.41], ["Zr", 5.81, -5.5, -14.09], ["Zr", 5.84, -8.42, -12.52], ["Zr", 5.89, -1.61, -14.14], ["Zr", 4.0, -12.68, -6.47], ["Zr", 3.76, -1.37, -5.14], ["Zr", 3.8, -12.81, -2.92], ["Zr", 4.24, -1.28, -0.99], ["Zr", 4.49, -3.58, -3.43], ["Zr", 7.69, -12.71, -13.95], ["Zr", 7.92, -1.41, -12.08], ["Zr", 5.76, -5.64, -10.4], ["Zr", 5.94, -8.52, -8.28], ["Zr", 5.41, -3.31, -8.2], ["Zr", 5.99, -5.7, -6.33], ["Zr", 5.83, -8.59, -4.63], ["Zr", 5.77, -6.05, -2.58], ["Zr", 5.85, -8.75, -0.81], ["Zr", 5.92, -12.58, -0.83], ["Zr", 5.61, -5.65, 0.85], ["Zr", 9.65, -8.3, -12.42], ["Zr", 7.51, -12.74, -10.41], ["Zr", 7.89, -1.36, -8.49], ["Zr", 7.79, -12.69, -6.64], ["Zr", 7.97, -1.28, -4.8], ["Zr", 7.87, -12.73, -3.03], ["Zr", 7.54, -1.29, -0.86], ["Zr", 7.48, -4.02, -3.76], ["Zr", 7.84, -12.74, 1.45], ["Zr", 11.39, -1.61, -12.47], ["Zr", 11.54, -5.24, -12.36], ["Zr", 9.45, -5.6, -10.22], ["Zr", 9.63, -8.48, -8.6], ["Zr", 9.66, -10.96, -10.98], ["Zr", 9.61, -5.63, -6.53], ["Zr", 9.68, -8.55, -4.87], ["Zr", 9.86, -5.87, -2.86], ["Zr", 9.73, -8.55, -0.66], ["Zr", 10.03, -10.56, -2.86], ["Zr", 9.37, -3.39, -1.53], ["Zr", 9.86, -5.66, 0.81], ["Zr", 13.61, -8.33, -12.26], ["Zr", 11.81, -12.8, -10.38], ["Zr", 11.46, -1.45, -8.34], ["Zr", 11.58, -12.65, -7.0], ["Zr", 11.57, -1.3, -4.69], ["Zr", 11.48, -12.9, -2.3], ["Zr", 11.53, -1.43, -1.02], ["Zr", 11.27, -12.84, 1.27], ["Zr", 11.72, -1.58, 2.84], ["Zr", 13.53, -5.45, -10.32], ["Zr", 13.32, -8.38, -8.77], ["Zr", 13.47, -1.89, -10.4], ["Zr", 13.26, -5.69, -6.56], ["Zr", 13.42, -8.53, -4.86], ["Zr", 13.34, -12.61, -4.63], ["Zr", 13.43, -5.71, -3.15], ["Zr", 13.6, -8.48, -0.57], ["Zr", 13.58, -13.04, -0.38], ["Zr", 13.43, -10.46, -2.63], ["Zr", 13.44, -5.52, 1.22], ["Zr", 13.58, -8.58, 2.93], ["Zr", 13.67, -2.02, 0.84], ["Zr", 15.35, -12.78, -10.6], ["Zr", 15.63, -1.5, -8.41], ["Zr", 15.59, -5.51, -8.34], ["Zr", 15.13, -12.62, -6.89], ["Zr", 15.29, -1.16, -4.71], ["Zr", 15.54, -8.51, -6.9], ["Zr", 15.74, -3.84, -5.92], ["Zr", 15.52, -12.74, -2.46], ["Zr", 15.71, -1.66, -1.24], ["Zr", 15.31, -5.48, -0.91], ["Zr", 15.9, -12.89, 1.25], ["Zr", 15.55, -1.5, 2.9], ["Zr", 17.63, -5.61, -10.48], ["Zr", 17.61, -8.58, -8.96], ["Zr", 17.47, -12.56, -8.6], ["Zr", 17.77, -5.91, -6.42], ["Zr", 17.32, -8.68, -4.27], ["Zr", 17.31, -12.43, -4.68], ["Zr", 17.41, -10.52, -6.63], ["Zr", 2.2, -2.99, -7.65], ["Zr", 1.8, -5.8, -6.77], ["Zr", 1.88, -8.49, -4.61], ["Zr", 2.02, -5.81, -2.85], ["Zr", 1.96, -8.61, -0.92], ["Zr", 2.66, -3.71, -1.13], ["Zr", 4.05, -12.78, -14.41], ["Zr", 3.61, -1.32, -12.19], ["Zr", 4.21, -12.62, -10.44], ["Zr", 3.76, -0.91, -8.75], ["Zr", 3.9, -8.49, -10.36]]}, "notes_on_the_results": {"doubts": ["In the relaxation up to 22% of a cell's atoms on sites moved by over 0.6 Å, so the lattice has partly rebuilt itself, and the name says only how it began.", "A cell changed its shape by 6%, which a film's surroundings might not allow."]}, "run_times": ["relaxations with the learned potential PET-MAD, and not DFT, 4 runs (204 atoms): 17 to 175 s each on 4 vCPUs (AMD EPYC, Intel Xeon).", "PBEsol relaxation, in VASP, 9 runs (204 atoms): 1,931 to 10,079 s each on 32 vCPUs (AMD EPYC, Intel Xeon).", "r²SCAN single point with optical matrix elements, in VASP, 6 runs (204 atoms): 1,566 to 3,763 s each on 32 vCPUs (AMD EPYC, Intel Xeon).", "PBEsol single point with optical matrix elements, in VASP, 6 runs (204 atoms): 1,010 to 3,631 s each on 32 vCPUs (AMD EPYC, Intel Xeon).", "LDA single point with optical matrix elements, in VASP, 6 runs (204 atoms): 1,492 to 4,012 s each on 32 vCPUs (AMD EPYC, Intel Xeon)."]}